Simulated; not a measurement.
{"formula": "Sr2ZnAsP", "space_group": "Cmc2_1", "property": "phonon spectrum", "method": {"name": "harmonic phonons by finite displacements in r²SCAN+rVV10", "program": "The DFT code for the forces and phonopy 4.13 for the interpolation, with our own scripts for the force constants and sums", "known_error": "In our tests of r²SCAN on insulators without moments, the highest optical frequency at Γ, without any longitudinal shift, was typically 1.3% from the measured one (91 crystals) and the entropy at 298 K 1.2% (62), with nine in ten within about 6 and 4%, but one soft polar mode was 30% too low."}, "notes": ["The force constants are from frozen waves at 6 distinct wavevectors, on a superlattice that is at least 8 Å across.", "The LO–TO splitting is from Born charges and ε∞ found by perturbation theory with r²SCAN.", "The optical frequencies at Γ are without the shift of the longitudinal modes.", "On a superlattice under 10 Å across the displacements may be off by 5% or more, since it has few of the long waves on which they rest.", "The sums over the modes are given whether or not the crystal survives to each temperature, and leave out anharmonicity and thermal expansion.", "An instability between the calculated wavevectors could be missed, as could a weak one to a uniform strain.", "The Debye temperature is that of a Debye spectrum with the same mean frequency, and can lie far from the usual one, which rests on the sound waves.", "The dispersion's lines are in the reciprocal axes of the conventional cell, and run from Γ up to the wave that doubles the primitive cell. A point with * is interpolated, which is least sure for the lowest branches, and can make a real mode imaginary. At ζ = 0 the longitudinal modes have their shift for that direction. On a superlattice under 10 Å across, a low mode with * can be off by half or more, as one was in our test of HfVGe.", "Wavevectors q are in the reciprocal axes of the conventional cell. After ≡ comes the shortest equivalent one."], "caution": "The crystal's structure or ground state is in some doubt; see the notes after the results.", "values": {"has_imaginary_modes": false, "highest_frequency_cm-1": 296, "optical_frequencies_at_gamma_cm-1": [75, 75, 81, 85, 95, 95, 105, 109, 111, 128, 132, 133, 140, 148, 150, 156, 161, 167, 167, 173, 181, 238, 240, 250, 251, 257, 265], "highest_longitudinal_frequency_at_gamma_cm-1": 296, "frequencies_at_zone_boundary_cm-1": {"q = (1, 0, 0) ≡ (0, 1, 0)": [40, 51, 56, 68, 69, 73, 87, 93, 96, 102, 113, 114, 119, 130, 130, 142, 146, 151, 163, 165, 172, 172, 174, 183, 241, 244, 251, 251, 270, 282], "q = (0, 0, 1/2)": [43, 43, 61, 61, 63, 63, 91, 91, 101, 101, 113, 113, 122, 122, 128, 128, 147, 147, 164, 164, 174, 174, 184, 184, 248, 248, 250, 250, 270, 270], "q = (1, 0, 1/2) ≡ (0, 1, 1/2)": [47, 47, 70, 70, 72, 72, 90, 90, 98, 98, 110, 110, 130, 130, 131, 131, 141, 141, 164, 164, 164, 164, 191, 191, 244, 244, 251, 251, 274, 274], "q = (1/2, 1/2, 1/2)": [62, 62, 75, 75, 97, 97, 102, 102, 110, 110, 120, 120, 126, 126, 136, 136, 149, 149, 173, 173, 176, 176, 185, 185, 234, 234, 258, 258, 279, 279], "q = (1/2, 1/2, 0)": [67, 80, 84, 89, 90, 91, 99, 106, 110, 114, 117, 124, 125, 127, 133, 136, 138, 143, 160, 176, 178, 180, 183, 189, 230, 231, 256, 258, 278, 285]}, "dispersion_cm-1": {"(ζ, 0, 0)": {"ζ = 0": [0, 0, 0, 75, 75, 81, 85, 95, 95, 105, 109, 111, 128, 132, 133, 140, 148, 150, 156, 161, 167, 167, 181, 187, 238, 240, 251, 257, 265, 296], "ζ = 1/2*": [67, 83, 84, 88, 89, 92, 96, 106, 112, 117, 118, 121, 126, 127, 134, 136, 137, 144, 160, 176, 178, 180, 182, 189, 230, 231, 256, 259, 278, 285], "ζ = 1": [40, 51, 56, 68, 69, 73, 87, 93, 96, 102, 113, 114, 119, 130, 130, 142, 146, 151, 163, 165, 172, 172, 174, 183, 241, 244, 251, 251, 270, 282]}, "(0, ζ, 0)": {"ζ = 0": [0, 0, 0, 75, 77, 81, 85, 95, 95, 105, 109, 111, 128, 132, 133, 148, 150, 156, 161, 162, 167, 168, 173, 187, 238, 248, 250, 251, 265, 283], "ζ = 1/2*": [24, 30, 41, 66, 79, 84, 86, 88, 95, 103, 112, 113, 128, 128, 132, 142, 150, 150, 163, 165, 168, 172, 172, 185, 239, 247, 251, 251, 267, 283], "ζ = 1": [40, 51, 56, 68, 69, 73, 87, 93, 96, 102, 113, 114, 119, 130, 130, 142, 146, 151, 163, 165, 172, 172, 174, 183, 241, 244, 251, 251, 270, 282]}, "(0, 0, ζ)": {"ζ = 0": [0, 0, 0, 75, 76, 85, 86, 95, 95, 107, 109, 111, 128, 132, 133, 140, 150, 152, 156, 161, 167, 173, 181, 185, 240, 250, 251, 255, 257, 279], "ζ = 1/4*": [24, 33, 43, 64, 69, 79, 80, 96, 102, 104, 106, 110, 128, 129, 131, 139, 146, 150, 156, 164, 171, 175, 181, 185, 243, 250, 251, 254, 262, 276], "ζ = 1/2": [43, 43, 61, 61, 63, 63, 91, 91, 101, 101, 113, 113, 122, 122, 128, 128, 147, 147, 164, 164, 174, 174, 184, 184, 248, 248, 250, 250, 270, 270]}}, "density_of_states": {"bin_width_cm-1": 20, "percent_of_modes": [0, 1, 4, 9, 12, 14, 12, 11, 12, 6, 0, 5, 8, 6, 2]}, "mean_frequency_cm-1": 149, "mean_frequency_by_element_cm-1": {"Sr": 121, "Zn": 124, "As": 142, "P": 236}, "debye_temperature_of_the_mean_frequency_K": 285, "widest_gap_cm-1": 39, "branch_groups": [{"branches": 24, "range_cm-1": [0, 191], "kinetic_energy_percent": {"Sr": 48, "As": 25, "Zn": 23}}, {"branches": 6, "range_cm-1": [230, 296], "kinetic_energy_percent": {"P": 85}}], "zero_point_energy_meV_per_atom": 27.6, "vibrational_free_energy_meV_per_atom": {"50 K": 27, "100 K": 22, "200 K": 1, "298 K": -32, "600 K": -175, "1000 K": -425}, "vibrational_entropy_J_per_K_mol_atoms": {"50 K": 4.2, "100 K": 13.2, "200 K": 27.2, "298 K": 36.4, "600 K": 53.4, "1000 K": 66.0}, "isochoric_heat_capacity_J_per_K_mol_atoms": {"50 K": 8.6, "100 K": 17.2, "200 K": 22.4, "298 K": 23.7, "600 K": 24.6, "1000 K": 24.8}, "isochoric_specific_heat_at_298_K_J_per_g_K": 0.342, "mean_on_site_force_constant_N_per_m": {"Sr": 86, "Zn": 69, "As": 96, "P": 107}, "rms_displacement_along_one_axis_at_298_K_Å": {"Sr": 0.099, "Zn": 0.112, "As": 0.09, "P": 0.094}, "rms_displacement_along_one_axis_at_0_K_Å": {"Sr": 0.043, "Zn": 0.05, "As": 0.042, "P": 0.052}, "rms_displacement_by_axis_at_298_K_Å": {"Sr": {"a": 0.093, "b": 0.102, "c": 0.102}, "Zn": {"a": 0.091, "b": 0.117, "c": 0.125}, "As": {"a": 0.082, "b": 0.097, "c": 0.089}, "P": {"a": 0.084, "b": 0.092, "c": 0.105}}}, "structure": {"cell": {"a": 4.242, "b": 16.143, "c": 7.559}, "sites": [["Sr", "4a", 0, 0.0352, 0], ["Sr", "4a", 0, 0.2102, 0.3392], ["Zn", "4a", 0, 0.4053, 0.1476], ["As", "4a", 0, 0.4357, 0.7963], ["P", "4a", 0, 0.1642, 0.723]], "relaxed_in": "r²SCAN+rVV10", "starting_structure": "a calculated one from the Open Quantum Materials Database"}, "ground_state": {"method": "r²SCAN+rVV10", "program": "dft", "energy_above_hull_meV_per_atom": 0, "magnetic_order": "none"}, "notes_on_the_results": {"notes": ["The zone's boundary is listed only where a wave doubles the cell. The softest mode there has 39% of its kinetic energy on Sr, 29% on As and 28% on Zn, and moves the atoms mostly along c.", "The remaining notes are on the crystal's structure and ground state.", "At its size, the gap in r²SCAN+rVV10 is typically 20 to 40% too narrow, by our tests, and can be under half the real one."]}, "run_times": {"this_property": ["r²SCAN+rVV10 single point, 81 runs: from 21 s (10 atoms, 256 k-points) to 49 s (20 atoms, 128 k-points) on 16 vCPUs (AMD EPYC), summing to 47 min.", "r²SCAN DFPT permittivity and Born charges with their ground state (10 atoms, 80 k-points, 640-point k-mesh for the density and further k-points of its own for the field's response): 1.7 min on 16 vCPUs (AMD EPYC).", "phonopy, phonon spectrum and thermal properties from given force constants (10 atoms): 3 s on 4 vCPUs (AMD EPYC).", "phonopy, phonon density of states from given force constants (10 atoms): 2 s on 4 vCPUs (AMD EPYC).", "phonopy, phonon dispersion from given force constants (10 atoms): 2 s on 4 vCPUs (AMD EPYC).", "Together these used 13 vCPU-hours."]}}